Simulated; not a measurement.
{"formula": "LaY3(BO3)4", "space_group": "R32", "property": "lattice thermal conductivity", "of": {"temperature_K": 300}, "method": {"name": "harmonic phonons by finite displacements in r²SCAN", "program": "Our DFT code for the forces and phonopy 4.13 for the interpolation, with our own scripts for the force constants and sums", "known_error": "In our tests of r²SCAN, 11 of 136 crystals with a measured structure had an imaginary mode, and in 7 crystals whose lowest mode was at 20i to 73i cm⁻¹, VASP's lay within 9 cm⁻¹ of it."}, "notes": ["Wavevectors q are in the reciprocal axes of the conventional cell. After ≡ comes the shortest equivalent one.", "The remaining notes are on the crystal's structure and ground state.", "The gap in r²SCAN is typically 20 to 30% too narrow, by our tests."], "values": {"conductivity_W_per_m_K": null}, "structure": {"cell": {"a": 10.147, "c": 8.536}, "sites": [["La", "3a", 0, 0, 0], ["Y", "9d", 0.5375, 0, 0], ["B", "3b", 0, 0, 0.5], ["B", "9e", 0.4609, 0, 0.5], ["O", "9e", 0.5962, 0, 0.5], ["O", "9e", 0.8646, 0, 0.5], ["O", "18f", 0.0061, 0.2018, 0.1731]], "relaxed_in": "r²SCAN", "starting_structure": "a calculated one from the Alexandria database"}, "ground_state": {"method": "r²SCAN", "program": "our DFT code", "energy_above_hull_meV_per_atom": 45, "magnetic_order": "none"}, "notes_on_the_results": {"notes": ["No conductivity was calculated, since the Boltzmann equation needs every phonon to be real.", "There are imaginary modes at 2 of the 4 wavevectors that were calculated. The lowest calculated mode is 61i cm⁻¹ at q = (0, 1/2, 1) ≡ (1/2, 1/2, 0). It has 79% of its kinetic energy on O and 14% on Y. O moves furthest. So the crystal would distort at 0 K, unless zero-point motion prevents it. Heat can make such a structure stable, which harmonic phonons can't show."]}, "run_times": {"this_property": ["Our DFT code, r²SCAN single point (20 atoms, 4×4×4 k-mesh): 12 s on 4 vCPUs (AMD EPYC).", "Our DFT code, r²SCAN single point, 101 runs: from 7 s (20 atoms, 4×4×4 k-mesh) to 22 s (40 atoms, 32 k-points) on 16 vCPUs (AMD EPYC), summing to 26 min.", "Our DFT code, r²SCAN DFPT permittivity and Born charges with their ground state (20 atoms, 54 k-points, further k-points of its own for the field's response): 10 s on 16 vCPUs (AMD EPYC).", "phonopy, phonon spectrum and thermal properties from given force constants (20 atoms): 4 s on 4 vCPUs (AMD EPYC).", "phonopy, phonon density of states from given force constants (20 atoms): 2 s on 4 vCPUs (AMD EPYC).", "Together these used 6.9 vCPU-hours."]}}